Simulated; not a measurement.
{"formula": "Ca2In4Bi3", "space_group": "C2/m", "property": "relaxed structure and formation energy", "method": {"name": "r²SCAN+rVV10", "program": "dft"}, "notes": ["A learned potential took the relaxation's first steps, and DFT finished it. No distortion of lower symmetry was looked for, except any that an order of spins or orbitals brings, so the crystal may be unstable against one.", "The values with spin–orbit coupling rest on a further run, with no atom moved. All the others leave it out.", "The hull is built from a list of measured and predicted phases of these elements, in the same method. Most of those were relaxed by a learned potential and then loosely by DFT, which in a few left the potential's cell as it was.", "Without spin–orbit coupling, which lowers free atoms of Tl, Pb, Bi and Po, the cohesive energy is too high.", "The states at the Fermi level are averaged over about 0.1 eV.", "A label such as In1 counts that element's sites, in the structure's order.", "The formation energy is relative to fcc Ca, fcc In and rhombohedral Bi.", "Our list of phases has no other structure of this formula, so none was compared."], "values": {"formation_energy_eV_per_atom": -0.357, "energy_above_hull_meV_per_atom": 100, "cohesive_energy_eV_per_atom": 2.87, "band_gap_eV": 0.0, "states_at_fermi_level_per_eV_per_atom": 0.49, "unenhanced_sommerfeld_coefficient_mJ_per_K2_per_mol_of_atoms": 1.15, "density_g_per_cm3": 7.6, "volume_Å3_per_atom": 28.32, "magnetic_order": "none", "formation_energy_with_spin_orbit_eV_per_atom": -0.361, "band_gap_with_spin_orbit_eV": 0.0, "states_at_fermi_level_with_spin_orbit_per_eV_per_atom": 0.47, "dimensions_of_bonding": 3, "is_polar": false, "nearest_neighbours_Å": {"In–In": 3.03, "In–Bi": 3.22, "Ca–Bi": 3.23}, "neighbours": {"Ca": "5 Bi (2 at 3.23, 1 at 3.36 and 2 at 3.45 Å) and 7 In at 3.32 to 3.64 Å [distorted cuboctahedron]", "In1": "2 In at 3.11 Å, 5 Bi (2 at 3.22, 2 at 3.46 and 1 at 3.65 Å) and 3 Ca (1 at 3.32 and 2 at 3.57 Å)", "In2": "4 In (2 at 3.03 and 2 at 3.11 Å), 3 Bi (2 at 3.44 and 1 at 3.56 Å) and 4 Ca (1 at 3.56, 2 at 3.63 and 1 at 3.64 Å)", "Bi1": "4 Ca at 3.23 Å and 8 In (4 at 3.44, 2 at 3.56 and 2 at 3.65 Å) [distorted cuboctahedron]", "Bi2": "4 In (2 at 3.22 and 2 at 3.46 Å), 3 Bi (1 at 3.32 and 2 at 3.45 Å) and 3 Ca (1 at 3.36 and 2 at 3.45 Å)"}, "lowest_mixture_of_other_formulas": [{"formula": "Ca5In2Bi6", "space_group": "Pbam", "share_of_atoms": 0.578, "formation_energy_eV_per_atom": -0.781, "structure_is_by_analogy": true}, {"formula": "In", "share_of_atoms": 0.289}, {"formula": "InBi", "space_group": "F-43m", "share_of_atoms": 0.133, "formation_energy_eV_per_atom": -0.04, "structure_is_from": "the Materials Project"}], "energy_above_that_mixture_meV_per_atom": 100}, "structure": {"cell": {"a": 11.863, "b": 4.31, "c": 11.077, "beta": 115.85}, "sites": [["Ca", "4i", 0.3388, 0, 0.773], ["In", "4i", 0.0332, 0, 0.6876], ["In", "4i", 0.3283, 0, 0.0962], ["Bi", "2a", 0, 0, 0], ["Bi", "4i", 0.3519, 0, 0.4761]], "relaxed_in": "r²SCAN+rVV10", "before_relaxation": {"source": "a calculated one from the Alexandria database", "space_group": "C2/m", "cell": {"a": 11.949, "b": 4.399, "c": 11.126, "beta": 115.14}, "sites": [["Ca", "4i", 0.3385, 0, 0.7757], ["In", "4i", 0.0288, 0, 0.6842], ["In", "4i", 0.3266, 0, 0.0987], ["Bi", "2a", 0, 0, 0], ["Bi", "4i", 0.3447, 0, 0.4723]]}}, "notes_on_the_results": {"notes": ["The InBi in the mixture lies 13 meV per atom below a measured form, which is in space group P4/nmm (COD 9008957).", "No lower state came from starting with parallel or opposed spins."], "on_the_method": {"known_error": "On compounds with a large volume per atom in our tests, it missed measured formation enthalpies by 0.06 eV per atom and volumes by 1.7% on average. Its competing phases and elements may have used any of our builds. Put on one zero, their energies agreed within 0.13 meV per atom in nine of ten, but about one magnetic run in fifty ended in another state."}}, "run_times": {"relaxation_and_ground_state": ["The learned potential PET-MAD, first guess at the structure, which DFT may not use (9 atoms): 13 s on 4 vCPUs (Intel Xeon).", "r²SCAN+rVV10 single point, 3 runs (9 atoms): from 11 s (128 k-points, light settings) to 14 s (36 k-points, spin-polarised) on 4 vCPUs (AMD EPYC), summing to 38 s.", "r²SCAN+rVV10 single point, 9 runs: from 6 s (9 atoms, 180 k-points, light settings) to 15 s (18 atoms, 64 k-points, spin-polarised, light settings) on 16 vCPUs (AMD EPYC), summing to 88 s.", "r²SCAN+rVV10 relaxation, 2 runs (9 atoms): 23 s (400 k-points, 7 steps) and 30 s (144 k-points, 11 steps) on 16 vCPUs (AMD EPYC).", "r²SCAN+rVV10 single point with band energies (9 atoms, 200 k-points, bands at 282 k-points): 21 s on 16 vCPUs (AMD EPYC).", "r²SCAN+rVV10 single point with density of states (9 atoms, 100 k-points, 800-point k-mesh for the density of states): 11 s on 16 vCPUs (AMD EPYC).", "r²SCAN+rVV10+SOC single point with density of states (9 atoms, 100 k-points, 800-point k-mesh for the density of states): 52 s on 16 vCPUs (AMD EPYC).", "Together these used 63 vCPU-minutes."]}}